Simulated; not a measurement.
{"formula": "MnNiAu", "space_group": "Imm2", "property": "Mössbauer parameters", "of": {"nucleus": "197Au"}, "method": {"name": "r²SCAN", "program": "dft", "known_error": "Those of linear gold(I) were 11 to 38% too small, and those of square-planar gold(III) up to 1.9 mm/s off, most of all where the measured one is near zero. These runs use the DFT code's usual PAW data, as the ground state did."}, "notes": ["The hyperfine field rests on the calculated magnetic order, leaves out its orbital and dipolar parts, which can be as large, and isn't given as a value. It has hardly been tested at this nucleus, and may be several times off.", "Spin–orbit coupling is left out, which can move the gradients at and beside Au. In our tests it moved some heavy elements' by next to nothing, and Bi's in Bi₂Se₃ by over half.", "The gradients are those of the magnetic state, whose order, uneven filling of the orbitals or slight distortion can give a site a gradient or an asymmetry that the structure's symmetry forbids.", "The line was fitted to shifts from −1.47 to +2.45 mm/s, so one outside that range may be further off.", "The remaining notes are on the crystal's structure and ground state.", "r²SCAN can give a metal moments that are too large, or that the real one lacks, and can choose the wrong order.", "r²SCAN's large moments on Mn made several metals' volumes over 5% too large in our tests."], "values": {"sites": {"Au": {"isomer_shift_mm_per_s": null, "quadrupole_splitting_mm_per_s": -1.29, "Vzz_1e21_V_per_m2": -11.5, "asymmetry": 0.62, "Vzz_axis": "along c (along its bonds to Mn and Ni)", "contact_hyperfine_field_T": null}}}, "structure": {"cell": {"a": 2.944, "b": 3.4, "c": 8.469}, "sites": [["Mn", "2a", 0, 0, 0], ["Ni", "2a", 0, 0, 0.357], ["Au", "2a", 0, 0, 0.6807]], "relaxed_in": "r²SCAN", "starting_structure": "a calculated one from the Alexandria database"}, "ground_state": {"method": "r²SCAN", "program": "dft", "energy_above_hull_meV_per_atom": 97, "magnetic_order": "antiferromagnetic"}, "notes_on_the_results": {"notes": ["The parameters are for atoms at rest. Velocities are for the γ ray of 77.3 keV. The splitting has the sign of eQVzz, for the ground level's tabulated quadrupole moment Q of +547 mb (Stone, IAEA, INDC(NDS)-0833, 2021).", "At Au the isomer shift comes out as +3.14 mm/s.", "At Au the calculation gives a contact hyperfine field of size 77.2 T.", "By Löwdin's projections in the DFT code, Au's d orbitals hold 9.69 electrons, and dxy + dx²−y² − (dxz + dyz)/2 − dz² is +0.04, with z along the axis of Vzz. These counts move charge from anions to cations, so they compare only between sites with like neighbours, and to about 0.03 electron. A positive imbalance makes Vzz more positive, but uneven p orbitals, which aren't counted, often outweigh it.", "The isomer shift is against a source in Pt, from the density at the nucleus by a straight line that is fitted to the measured shifts of 12 sites. It misses those by nearly a fifth of their range, so the shift isn't given as a value."]}, "run_times": {"this_property": ["r²SCAN single point with electric field gradients (6 atoms, 4,480 k-points, spin-polarised): 62 s on 16 vCPUs (Intel Xeon).", "r²SCAN single point with electric field gradients on a coarser k-mesh as a check (6 atoms, 2,244 k-points, spin-polarised): 2.0 min on 4 vCPUs (Intel Xeon).", "r²SCAN single point (6 atoms, 1,080 k-points, spin-polarised): 7.4 min on 4 vCPUs (Intel Xeon).", "Together these used 54 vCPU-minutes."]}}